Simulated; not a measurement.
{"formula": "Mg3Si2", "space_group": "P4_32_12", "property": "electron–phonon coupling and superconductivity", "method": {"name": "An attempt at harmonic phonons and their coupling to the electrons by linear response in r²SCAN, without spin–orbit coupling", "program": "dft", "known_error": "In our tests, several metals that have been made had an imaginary phonon in PBEsol, and of the 48 that didn't, three had one in r²SCAN."}, "values": {"electron_phonon_coupling_lambda": null, "superconducting_temperature_K": null}, "structure": {"cell": {"a": 5.248, "c": 13.605}, "sites": [["Mg", "4a", 0.1299, 0.1299, 0], ["Mg", "8b", 0.0938, 0.3779, 0.3845], ["Si", "8b", 0.0995, 0.1683, 0.8003]], "relaxed_in": "r²SCAN", "starting_structure": "a guess, made by putting other elements into a known structure and scaling its cell"}, "ground_state": {"method": "r²SCAN", "program": "dft", "energy_above_hull_meV_per_atom": 175, "magnetic_order": "none"}, "notes_on_the_results": {"notes": ["No value is given. Its phonons are real at the calculated wavevectors but come out imaginary between them, as they do in a crystal that is nearly unstable, or on a mesh that is too coarse. One such is 1.3i meV, which may be a real instability or the interpolation's fault. There were 2 runs, in which the phonons' mesh, the k-points and the Fermi surface's mesh stood for supercells of the following widths. At 14, 27 and 82 Å, a calculated phonon was imaginary, at 1.9i meV. At 14, 41 and 82 Å, some phonons came out imaginary between the calculated wavevectors. No larger mesh was tried, by our limits on a calculation's memory and time.", "The remaining notes are on the crystal's structure and ground state.", "Another structure of this formula, one from the Materials Project in space group C2/c, lies 27 meV per atom below the crystal."]}, "run_times": {"this_property": ["r²SCAN single point (20 atoms, 32 k-points): 14 s on 4 vCPUs (Intel Xeon).", "r²SCAN single point (20 atoms, 256 k-points): 19 s on 16 vCPUs (Intel Xeon).", "r²SCAN relaxation (20 atoms, 100 k-points, 2 steps): 11 s on 16 vCPUs (AMD EPYC).", "r²SCAN DFPT electron–phonon coupling with its ground state, Boltzmann resistivity and Eliashberg equations, completed despite an imaginary phonon, 2 runs (20 atoms, 9-point q-mesh, 1,944-point fine k- and q-mesh): 39 min (72 k-points) and 47 min (243 k-points) on 60 vCPUs (Intel Xeon).", "Together these used 86 vCPU-hours."]}}